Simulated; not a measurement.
{"formula": "K4CuZn3F12", "space_group": "Im-3m", "property": "band gap", "method": {"name": "HSE06, without phonons or spin–orbit coupling", "program": "dft", "known_error": "In our tests on 44 magnetic insulators of 3d metals, HSE06 missed the measured gap, mostly an edge of absorption, by 0.7 eV on average, and was usually too wide."}, "notes": ["Excitations within a partly filled d shell can absorb light far below this gap.", "The remaining notes are on the crystal's structure and ground state.", "r²SCAN can choose the wrong magnetic order, or give one to a crystal that really has none."], "caution": "The crystal's structure or ground state is in some doubt; see the notes after the results.", "structure": {"cell": {"a": 8.09}, "sites": [["K", "8c", 0.25, 0.25, 0.25], ["Cu", "2a", 0, 0, 0], ["Zn", "6b", 0, 0.5, 0.5], ["F", "12d", 0.25, 0, 0.5], ["F", "12e", 0.2496, 0, 0]], "relaxed_in": "r²SCAN", "starting_structure": "a calculated one from the Alexandria database"}, "values": {"band_gap_eV": 4.09, "gap_type": null, "least_direct_gap_eV": null, "sizes_of_the_largest_moments_within_atomic_spheres_μB": {"Cu": 0.84}}, "ground_state": {"method": "r²SCAN", "program": "dft", "energy_above_hull_meV_per_atom": 11, "band_gap_eV": 0.98, "magnetic_order": "antiferromagnetic", "kind_of_order_is_decided_in_this_method": false}, "notes_on_the_results": {"notes": ["Whether the gap is direct is left open, since the calculated cell, of 40 atoms, is nearly 8 copies of a smaller one, whose bands it folds together.", "The remaining notes are on the crystal's structure and ground state.", "The magnetic order is undecided, since the lowest states are too close to rank with confidence. The spins lie 7.0 Å or more apart and hardly couple, so they would be paramagnetic at all but the lowest temperatures.", "A distortion to a lower symmetry strains the crystal by up to 1.2% and shifts atoms by up to 0.09 Å, which is averaged out in the structure that is given."]}, "run_times": {"this_property": ["HSE06 single point with band energies (40 atoms, 18 k-points, bands at 5 k-points, spin-polarised): 68 s on 32 vCPUs (Intel Xeon)."]}}